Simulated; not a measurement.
{"material": "amorphous SiO₂/largely crystalline HfO₂ with an oxide layer of 50% Ga and 50% Tc", "family": "dipole layers between amorphous silica and largely crystalline hafnia", "design": {"dopant": "Ga", "codopant": "Tc", "share": 50}, "added_cations_1e14_per_cm2": {"Ga": 3.63, "Tc": 3.63}, "method": "Learned potentials made this structure. NEP89 quenched the two films, and PET-MAD relaxed them, and then, with every mass set to 25 u, melted the middle of the stack at 5000 K, held it at 3200 K for 4.5 ps, cooled it to 1400 K in 9 ps and then to 100 K, and relaxed it. r²SCAN at 500 eV (PAW, Γ point, dipole correction) then relaxed it for up to 12 steps, towards 0.12 eV/Å. Atoms tagged 0 stayed where the potentials put them, and those tagged 2 moved as one body. The undoped stacks' and crystalline oxides' values were calculated beforehand in the DFT code, with the same PAW files. A threshold shift is the vacuum step of a blank, which is the same stack with a layer of HfO₂, less this stack's. In trials with Tc alone, no chain of bonds joined the silica to the hafnia in 8 of 11 cells. The shift of such a cell is that of two separate faces with the oxide between them, and not of a bonded gate stack.", "check_against_measurements": "This method missed its check: for six elements, differences between mean shifts were 0.32 V off, where 0.25 was allowed and predicting no change gives 0.44. That supports a large change's direction, and not its size. The other quantities are unchecked. No measured shift was compared for Ga. No measured shift was compared for Tc.", "limits": "There is no silicon channel, gate metal or fixed charge, and the layer was put at the interface by hand. The potentials have no explicit long-range electrostatics. PET-MAD's energies favour large dipoles more than r²SCAN's do, so it probably exaggerates differences between layers. The slab's free faces can set its gap. The melt's height is fixed by an assumed volume for each oxide, which the added thickness mostly repeats.", "note": "This is one small glass. Its step scatters from glass to glass by 0.6 to 1.2 V, depending on the layer, so only the mean of many is a prediction. A state's shares are as the DFT code divides it among the atoms, and another division would give other shares.", "zero_of_the_shifts": "The blank only adds HfO₂ to HfO₂, which should shift nothing, yet its vacuum step lies 0.26 ± 0.05 V from that of the stack with no layer, for an unknown cause. So the zero of these shifts is unsure by about that much, and those from the blank were mostly more negative than the measured ones. This layer's mean shift is negative from the blank and positive from the stack with no layer, so the calculation doesn't show which way it moves a threshold.", "threshold_shift_of_all_cells_V": {"mean": -0.066, "standard_error": 0.079, "cells": 108, "mean_from_the_stack_with_no_layer": 0.228}, "r2SCAN": {"vacuum_step_hafnia_less_silica_eV": -0.719, "slab_gap_eV": 0.792, "highest_filled_state_shares": {"Si": 0.0, "O": 0.95, "Hf": 0.05, "Tc": 0.0, "Ga": 0.0}, "lowest_empty_state_shares": {"Si": 0.0, "O": 0.48, "Hf": 0.02, "Tc": 0.49, "Ga": 0.01}, "threshold_shift_V": -0.825, "largest_force_left_eV_per_angstrom": 0.494, "dopants": {"Ga": {"effective_coordination_number": 3.57, "oxygen_bond_angstrom": 1.819, "share_of_its_oxygens_on_Si": 0.5, "share_of_its_oxygens_on_Hf": 0.25}, "Tc": {"effective_coordination_number": 4.02, "oxygen_bond_angstrom": 1.734, "share_of_its_oxygens_on_Si": 0.06, "share_of_its_oxygens_on_Hf": 0.5}}, "Si_O_Si_bridges": 44, "oxygens_on_one_Si": 8, "O_O_bonds": 0}, "structure_from_the_learned_potentials": {"cell_angstrom": [10.5, 10.5, 31.0], "elements": "Si O Si Si Si O O O O Si O O Si O O O O O Si O O Si O O Si Si O Si O Si O O O O Si O O Si O Si O O O Si Si O Si Si Si O Si O O O Si O O O O O O O O Si O O O O O Si O O Hf O Hf O O O O O O Hf O O O Hf Hf O Hf O O Hf Hf Hf O O Hf O Hf O O Hf Hf Hf O Hf O O O Hf O O Hf Hf Hf O O O O O O Hf O O Hf O O O O O O O O O O Hf O O Hf Hf O O O O O O O Tc O O O O Ga O Ga Tc O Tc O O O O Tc Ga O O O O O Ga O O", "tags": "0000100111000100000111001101100111011011100001101100001110011011110010002212121222122121222221112111211221222211221221211221112222211111121111111111111111111111111111111111", "positions_angstrom": [[8.664, 9.329, 6.478], [10.185, 8.838, 6.417], [7.684, 6.596, 6.331], [7.259, 2.282, 8.757], [8.258, 7.424, 11.892], [2.057, 10.131, 6.399], [5.978, 1.662, 7.963], [2.628, 5.328, 10.858], [3.479, 0.515, 12.307], [2.731, 2.341, 9.365], [9.453, 3.037, 5.484], [3.985, 9.291, 7.874], [4.941, 5.082, 6.504], [10.117, 9.669, 10.347], [10.035, 4.465, 7.733], [1.264, 8.725, 8.462], [8.048, 9.364, 7.998], [1.68, 3.224, 8.53], [7.469, 8.053, 8.797], [6.006, 0.923, 11.872], [3.589, 7.338, 9.71], [2.054, 0.454, 11.581], [6.226, 5.941, 5.988], [8.746, 0.332, 5.867], [5.241, 4.313, 9.402], [3.915, 6.293, 10.907], [8.416, 2.32, 7.641], [9.806, 9.986, 11.925], [4.119, 3.154, 9.631], [5.539, 1.998, 6.417], [4.389, 0.881, 6.147], [0.907, 5.653, 12.724], [0.845, 7.382, 10.738], [5.149, 9.346, 13.217], [3.386, 0.126, 7.188], [1.964, 1.831, 10.707], [0.284, 4.906, 10.138], [2.026, 5.938, 6.351], [9.299, 8.533, 12.513], [4.88, 10.25, 11.935], [6.745, 3.723, 9.292], [6.88, 1.986, 5.494], [7.811, 8.13, 5.729], [4.512, 8.522, 9.175], [0.859, 4.606, 8.647], [7.761, 1.402, 9.985], [7.48, 1.474, 11.582], [1.22, 8.806, 6.841], [1.128, 5.86, 11.15], [5.223, 5.37, 10.625], [9.922, 4.499, 6.104], [8.8, 5.603, 5.708], [1.813, 5.718, 7.952], [5.887, 7.891, 8.656], [0.962, 4.36, 13.707], [2.412, 1.026, 17.879], [8.726, 5.888, 11.864], [4.932, 5.23, 8.107], [3.539, 5.602, 5.885], [2.186, 9.66, 10.613], [0.706, 0.159, 12.479], [0.9, 5.006, 5.588], [4.879, 9.508, 10.464], [0.964, 8.815, 10.007], [7.853, 7.923, 10.384], [0.792, 5.002, 15.237], [4.967, 3.49, 6.193], [1.839, 7.519, 6.098], [2.315, 3.491, 13.667], [8.409, 1.913, 6.07], [7.998, 6.759, 7.945], [3.024, 1.074, 8.432], [6.22, 5.238, 23.99], [7.331, 3.488, 23.7], [6.957, 8.842, 19.842], [10.053, 10.485, 23.502], [2.238, 9.834, 15.674], [7.662, 1.738, 25.514], [0.861, 1.731, 21.802], [4.853, 1.735, 25.466], [10.052, 3.48, 23.498], [3.555, 10.485, 25.089], [3.536, 5.463, 21.128], [2.083, 10.484, 23.697], [7.333, 10.49, 23.7], [4.835, 5.983, 16.644], [0.968, 1.735, 23.979], [8.794, 1.725, 21.264], [0.97, 8.735, 23.982], [2.411, 8.736, 25.512], [2.41, 1.738, 25.505], [8.808, 3.485, 25.087], [0.97, 5.234, 23.98], [9.817, 3.417, 21.417], [8.729, 6.86, 16.073], [3.051, 3.186, 20.222], [6.22, 8.739, 23.988], [1.434, 7.002, 19.839], [4.747, 3.579, 21.258], [6.751, 2.007, 16.862], [4.804, 10.488, 23.506], [1.797, 8.872, 20.241], [7.111, 5.214, 19.796], [8.807, 10.487, 25.089], [7.664, 5.236, 25.516], [4.716, 10.427, 21.356], [10.105, 1.736, 25.458], [4.854, 5.236, 25.465], [2.082, 6.985, 23.698], [6.217, 1.738, 23.989], [7.02, 7.417, 13.007], [8.544, 4.785, 20.985], [3.556, 6.984, 25.09], [3.553, 3.485, 25.089], [9.83, 0.047, 21.407], [10.05, 6.984, 23.498], [4.854, 8.735, 25.462], [0.498, 3.435, 19.705], [2.411, 5.235, 25.511], [5.496, 7.21, 15.133], [5.75, 10.314, 19.678], [8.81, 6.985, 25.09], [7.664, 8.741, 25.516], [6.021, 7.01, 19.803], [1.67, 1.738, 19.931], [2.99, 0.326, 20.498], [4.802, 6.985, 23.505], [10.106, 5.233, 25.455], [4.802, 3.485, 23.506], [2.083, 3.487, 23.694], [10.106, 8.73, 25.458], [6.026, 8.752, 21.82], [0.78, 9.004, 21.886], [8.723, 6.569, 18.931], [2.838, 8.793, 18.163], [1.778, 5.109, 20.182], [3.212, 5.716, 17.849], [7.332, 6.989, 23.705], [4.785, 6.968, 21.463], [4.167, 3.562, 14.444], [4.856, 1.783, 14.703], [2.015, 3.296, 17.017], [3.554, 8.496, 21.158], [8.012, 4.052, 15.525], [4.766, 10.279, 16.751], [8.175, 3.838, 18.253], [10.412, 8.411, 17.598], [3.06, 10.132, 17.099], [0.51, 0.009, 19.715], [5.472, 1.755, 21.81], [8.62, 0.523, 12.227], [7.603, 8.776, 17.823], [6.421, 8.712, 14.304], [4.094, 6.984, 12.329], [8.767, 4.211, 12.438], [7.115, 3.733, 16.894], [7.56, 2.988, 12.108], [1.855, 4.932, 16.745], [7.182, 10.021, 15.215], [6.015, 5.237, 21.798], [5.446, 4.622, 13.49], [6.535, 5.51, 17.625], [8.924, 7.624, 17.562], [5.427, 6.401, 13.369], [8.606, 9.209, 20.699], [0.656, 5.539, 17.793], [0.83, 4.947, 21.846], [10.119, 3.534, 13.378], [5.261, 4.048, 16.259], [5.982, 0.769, 15.625], [5.833, 3.741, 19.645], [3.311, 5.332, 15.423]]}, "structure_after_r2SCAN": {"cell_angstrom": [10.5, 10.5, 31.0], "elements": "Si O Si Si Si O O O O Si O O Si O O O O O Si O O Si O O Si Si O Si O Si O O O O Si O O Si O Si O O O Si Si O Si Si Si O Si O O O Si O O O O O O O O Si O O O O O Si O O Hf O Hf O O O O O O Hf O O O Hf Hf O Hf O O Hf Hf Hf O O Hf O Hf O O Hf Hf Hf O Hf O O O Hf O O Hf Hf Hf O O O O O O Hf O O Hf O O O O O O O O O O Hf O O Hf Hf O O O O O O O Tc O O O O Ga O Ga Tc O Tc O O O O Tc Ga O O O O O Ga O O", "tags": "0000100111000100000111001101100111011011100001101100001110011011110010002212121222122121222221112111211221222211221221211221112222211111121111111111111111111111111111111111", "positions_angstrom": [[8.664, 9.329, 6.478], [10.185, 8.838, 6.417], [7.684, 6.596, 6.331], [7.259, 2.282, 8.757], [8.301, 7.452, 11.887], [2.057, 10.131, 6.399], [5.978, 1.662, 7.963], [2.647, 5.35, 10.899], [3.483, 0.496, 12.314], [2.738, 2.346, 9.359], [9.453, 3.037, 5.484], [3.985, 9.291, 7.874], [4.941, 5.082, 6.504], [10.121, 9.694, 10.338], [10.035, 4.465, 7.733], [1.264, 8.725, 8.462], [8.048, 9.364, 7.998], [1.68, 3.224, 8.53], [7.469, 8.053, 8.797], [5.98, 1.027, 11.812], [3.594, 7.346, 9.729], [2.061, 0.461, 11.58], [6.226, 5.941, 5.988], [8.746, 0.332, 5.867], [5.244, 4.318, 9.402], [3.938, 6.308, 10.927], [8.416, 2.32, 7.641], [9.811, 10.007, 11.915], [4.119, 3.163, 9.635], [5.539, 1.998, 6.417], [4.389, 0.881, 6.147], [0.927, 5.69, 12.742], [0.833, 7.385, 10.73], [5.266, 9.41, 13.156], [3.386, 0.126, 7.188], [1.987, 1.835, 10.709], [0.312, 4.899, 10.153], [2.026, 5.938, 6.351], [9.357, 8.544, 12.509], [4.907, 10.302, 11.898], [6.745, 3.719, 9.297], [6.88, 1.986, 5.494], [7.811, 8.13, 5.729], [4.512, 8.522, 9.175], [0.859, 4.606, 8.647], [7.787, 1.4, 9.972], [7.492, 1.497, 11.563], [1.22, 8.806, 6.841], [1.142, 5.872, 11.161], [5.234, 5.375, 10.628], [9.922, 4.499, 6.104], [8.8, 5.603, 5.708], [1.813, 5.718, 7.952], [5.887, 7.891, 8.656], [1.014, 4.412, 13.754], [2.19, 1.512, 18.372], [8.754, 5.91, 11.856], [4.932, 5.23, 8.107], [3.539, 5.602, 5.885], [2.178, 9.654, 10.629], [0.7, 0.194, 12.47], [0.9, 5.006, 5.588], [4.888, 9.541, 10.439], [0.959, 8.82, 10.005], [7.871, 7.941, 10.383], [0.866, 5.068, 15.279], [4.967, 3.49, 6.193], [1.839, 7.519, 6.098], [2.366, 3.55, 13.684], [8.409, 1.913, 6.07], [7.998, 6.759, 7.945], [3.024, 1.074, 8.432], [5.901, 5.441, 24.501], [7.013, 3.691, 24.211], [6.643, 9.056, 20.38], [9.734, 10.689, 24.013], [1.977, 10.366, 16.166], [7.343, 1.942, 26.025], [0.551, 1.944, 22.308], [4.534, 1.939, 25.977], [9.733, 3.684, 24.009], [3.237, 10.688, 25.6], [3.249, 5.668, 21.703], [1.764, 10.688, 24.208], [7.014, 10.693, 24.212], [4.884, 6.105, 16.586], [0.649, 1.938, 24.49], [8.501, 1.904, 21.751], [0.651, 8.938, 24.493], [2.092, 8.94, 26.023], [2.092, 1.941, 26.016], [8.489, 3.689, 25.598], [0.651, 5.437, 24.491], [9.476, 3.611, 21.922], [8.42, 7.313, 16.362], [2.742, 3.412, 20.796], [5.902, 8.943, 24.499], [1.266, 7.136, 20.172], [4.475, 3.793, 21.786], [6.772, 2.096, 16.999], [4.485, 10.691, 24.017], [1.53, 9.035, 20.715], [6.821, 5.369, 20.151], [8.488, 10.691, 25.6], [7.345, 5.44, 26.027], [4.412, 10.64, 21.86], [9.786, 1.94, 25.97], [4.535, 5.44, 25.976], [1.763, 7.188, 24.209], [5.898, 1.942, 24.5], [7.087, 7.476, 13.02], [8.223, 4.96, 21.379], [3.237, 7.188, 25.601], [3.235, 3.688, 25.6], [9.564, 0.237, 21.899], [9.732, 7.188, 24.009], [4.535, 8.938, 25.973], [0.202, 3.675, 20.221], [2.092, 5.438, 26.022], [5.545, 7.24, 15.073], [5.447, 10.53, 20.186], [8.491, 7.189, 25.601], [7.345, 8.945, 26.027], [5.811, 7.178, 20.302], [1.378, 1.957, 20.457], [2.696, 0.532, 20.998], [4.484, 7.189, 24.016], [9.787, 5.437, 25.966], [4.484, 3.689, 24.018], [1.764, 3.69, 24.205], [9.787, 8.934, 25.969], [5.745, 8.954, 22.32], [0.513, 9.173, 22.354], [8.534, 6.653, 19.141], [2.53, 9.269, 18.631], [1.49, 5.278, 20.801], [3.174, 6.515, 17.558], [7.013, 7.192, 24.216], [4.541, 7.147, 21.969], [4.22, 3.614, 14.472], [4.806, 1.816, 14.859], [1.962, 4.012, 17.623], [3.299, 8.673, 21.592], [8.151, 4.26, 16.05], [4.514, 10.726, 17.228], [7.866, 3.892, 18.721], [9.997, 8.821, 18.071], [2.808, 10.601, 17.594], [0.255, 0.219, 20.208], [5.175, 1.96, 22.314], [8.578, 0.491, 12.227], [7.189, 8.909, 18.327], [6.439, 8.783, 14.333], [4.156, 7.009, 12.338], [8.834, 4.242, 12.448], [7.048, 3.824, 17.21], [7.649, 3.005, 12.082], [1.829, 5.472, 16.804], [6.932, 9.975, 15.549], [5.73, 5.427, 22.311], [5.533, 4.643, 13.511], [6.323, 5.586, 17.906], [8.592, 7.905, 17.936], [5.532, 6.417, 13.317], [8.35, 9.43, 21.112], [0.559, 6.303, 17.529], [0.465, 5.19, 22.383], [10.153, 3.594, 13.452], [5.369, 4.136, 16.285], [5.827, 0.82, 15.915], [5.48, 3.974, 20.109], [3.379, 5.279, 15.482]]}, "run_times": ["melt and quench of 2 cells with the learned potential PET-MAD, 64 runs (172 atoms): 3,094 to 6,171 s each on 4 vCPUs (AMD EPYC, Intel Xeon).", "r²SCAN relaxation, 128 runs (172 atoms): 133 to 1,219 s each on 16 vCPUs (AMD EPYC, Intel Xeon).", "HSE06 single point, 4 runs (172 atoms): 680 to 1,584 s each on 16 vCPUs (AMD EPYC, Intel Xeon)."]}